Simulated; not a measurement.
{"material": "amorphous SiO₂/largely crystalline HfO₂ with an oxide layer of 75% Al and 25% Sr", "family": "dipole layers between amorphous silica and largely crystalline hafnia", "design": {"dopant": "Al", "codopant": "Sr", "share": 25}, "added_cations_1e14_per_cm2": {"Al": 5.44, "Sr": 1.81}, "method": "Learned potentials made this structure. NEP89 quenched the two films, and PET-MAD relaxed them, and then, with every mass set to 25 u, melted the middle of the stack at 5000 K, held it at 3200 K for 4.5 ps, cooled it to 1400 K in 9 ps and then to 100 K, and relaxed it. r²SCAN at 500 eV (PAW, Γ point, dipole correction) then relaxed it for up to 12 steps, towards 0.12 eV/Å. Atoms tagged 0 stayed where the potentials put them, and those tagged 2 moved as one body. The undoped stacks' and crystalline oxides' values were calculated beforehand in the DFT code, with the same PAW files. A threshold shift is the vacuum step of a blank, which is the same stack with a layer of HfO₂, less this stack's.", "check_against_measurements": "This method missed its check: for six elements, differences between mean shifts were 0.32 V off, where 0.25 was allowed and predicting no change gives 0.44. That supports a large change's direction, and not its size. The other quantities are unchecked. Measured with Al alone, in other stacks: +40 mV for each 10¹⁴/cm² (Suarez-Segovia et al., IEEE Electron Device Letters), and +0.12 V for 0.56 nm of its oxide (Zheng et al., IEEE Transactions on Electron Devices, 2022). Measured with Sr alone, in other stacks: the most negative of five caps of unknown dose (Kirsch et al., Applied Physics Letters, 2008), whose shifts were 0.25 to 0.6 V in size (Sivasubramani et al., VLSI Symposium 2007).", "limits": "There is no silicon channel, gate metal or fixed charge, and the layer was put at the interface by hand. The potentials have no explicit long-range electrostatics. PET-MAD's energies favour large dipoles more than r²SCAN's do, so it probably exaggerates differences between layers. The slab's free faces can set its gap. The melt's height is fixed by an assumed volume for each oxide, which the added thickness mostly repeats.", "note": "This is one small glass. Its step scatters from glass to glass by 0.6 to 1.2 V, depending on the layer, so only the mean of many is a prediction. A state's shares are as the DFT code divides it among the atoms, and another division would give other shares.", "zero_of_the_shifts": "The blank only adds HfO₂ to HfO₂, which should shift nothing, yet its vacuum step lies 0.26 ± 0.05 V from that of the stack with no layer, for an unknown cause. So the zero of these shifts is unsure by about that much, and those from the blank were mostly more negative than the measured ones. This layer's mean shift is negative from the blank and positive from the stack with no layer, so the calculation doesn't show which way it moves a threshold.", "threshold_shift_of_all_cells_V": {"mean": -0.218, "standard_error": 0.081, "cells": 128, "mean_from_the_stack_with_no_layer": 0.046}, "r2SCAN": {"vacuum_step_hafnia_less_silica_eV": -1.954, "slab_gap_eV": 4.046, "highest_filled_state_shares": {"O": 0.95, "Si": 0.04, "Hf": 0.0, "Al": 0.0, "Sr": 0.0}, "lowest_empty_state_shares": {"O": 0.39, "Si": 0.0, "Hf": 0.6, "Al": 0.0, "Sr": 0.0}, "threshold_shift_V": 0.678, "largest_force_left_eV_per_angstrom": 0.104, "dopants": {"Al": {"effective_coordination_number": 4.18, "oxygen_bond_angstrom": 1.78, "share_of_its_oxygens_on_Si": 0.29, "share_of_its_oxygens_on_Hf": 0.67}, "Sr": {"effective_coordination_number": 4.6, "oxygen_bond_angstrom": 2.579, "share_of_its_oxygens_on_Si": 0.67, "share_of_its_oxygens_on_Hf": 0.22}}, "Si_O_Si_bridges": 41, "oxygens_on_one_Si": 15, "O_O_bonds": 0}, "structure_from_the_learned_potentials": {"cell_angstrom": [10.5, 10.5, 29.0], "elements": "O O O O O O Si O Si Si Si O O O O O Si Si Si O O O O O O Si Si Si O O O Si O O O O Si O O O O Si O O O O Si Si O O Si Si O O Si O O O O O Si Si Si Si O O O Si O O O Si O O Hf O O Hf Hf Hf O O O Hf O O O O Hf O O O Hf O O Hf O O O O Hf O Hf O O Hf O O O O O O Hf Hf Hf O Hf Hf O O O Hf Hf O Hf O O O Hf O Hf O O O O O O O O Hf Hf O O Hf Al O O Al Al O Al Al O O O O Sr O O Sr O Al O", "tags": "0100011001001011101011011001110111101000011011110111000011000001101010102222111211211221221221212221112212222111221111111222111212112121212222111111111111111111111", "positions_angstrom": [[2.609, 7.785, 8.445], [7.008, 5.045, 11.795], [5.663, 5.964, 8.662], [4.306, 8.141, 6.496], [8.296, 1.01, 6.333], [5.87, 0.523, 10.734], [7.217, 0.863, 11.539], [8.242, 5.737, 7.656], [5.286, 4.387, 8.595], [0.47, 6.232, 11.245], [10.488, 8.053, 6.61], [6.395, 3.799, 7.586], [2.887, 0.365, 11.768], [2.153, 3.563, 5.876], [5.559, 3.688, 10.011], [0.499, 0.672, 10.93], [2.057, 7.281, 13.669], [8.825, 5.439, 6.17], [1.32, 8.387, 9.187], [3.838, 4.085, 7.933], [3.75, 1.138, 9.457], [3.492, 6.603, 13.718], [0.274, 1.742, 6.166], [7.274, 2.491, 11.809], [6.479, 9.005, 15.049], [6.728, 1.001, 6.663], [0.624, 3.317, 6.41], [7.212, 0.813, 18.523], [7.684, 6.926, 9.964], [8.465, 0.515, 10.578], [6.477, 1.127, 8.291], [5.228, 0.556, 9.255], [1.14, 6.251, 12.726], [9.096, 8.41, 15.828], [4.886, 3.365, 12.42], [6.797, 8.0, 7.68], [0.705, 3.484, 9.563], [1.538, 8.068, 6.092], [9.853, 0.628, 8.361], [2.889, 5.972, 6.421], [6.051, 10.086, 6.239], [3.622, 9.774, 12.794], [9.784, 2.772, 9.988], [4.785, 4.361, 5.516], [1.791, 9.925, 9.373], [1.855, 2.427, 9.939], [2.282, 0.807, 10.233], [9.788, 1.121, 9.924], [9.567, 6.902, 5.872], [0.853, 4.9, 10.385], [7.488, 8.198, 16.102], [7.79, 6.458, 11.506], [9.976, 4.324, 5.841], [4.895, 9.647, 8.561], [7.15, 6.618, 8.474], [6.222, 2.207, 5.679], [1.192, 7.557, 15.013], [2.274, 8.787, 13.011], [7.487, 4.775, 5.407], [0.604, 3.731, 7.965], [3.409, 4.463, 6.399], [5.507, 8.925, 7.242], [6.265, 3.812, 5.965], [6.16, 3.669, 11.511], [3.89, 0.033, 14.212], [0.049, 7.833, 8.262], [7.324, 10.478, 12.865], [2.859, 7.511, 6.861], [0.925, 7.627, 10.58], [9.984, 9.557, 6.261], [2.092, 4.325, 17.639], [9.77, 0.587, 6.754], [8.736, 3.648, 21.579], [1.743, 8.899, 21.586], [6.986, 10.313, 22.064], [3.486, 1.253, 23.593], [0.002, 2.517, 17.062], [4.986, 0.359, 15.905], [1.622, 3.583, 19.49], [5.238, 2.4, 23.167], [8.156, 3.481, 15.41], [6.562, 0.922, 17.086], [3.492, 8.944, 23.544], [1.95, 2.874, 16.025], [2.028, 1.78, 18.857], [1.739, 6.177, 21.776], [6.989, 6.504, 23.588], [0.039, 4.808, 19.947], [6.988, 5.063, 22.063], [1.739, 3.649, 21.582], [4.496, 9.802, 17.629], [5.241, 3.646, 21.58], [3.487, 10.312, 22.067], [7.027, 7.59, 19.896], [8.738, 8.897, 21.582], [7.193, 6.212, 18.215], [10.489, 6.503, 23.59], [5.236, 0.926, 21.778], [6.988, 1.254, 23.589], [8.744, 0.217, 18.282], [10.48, 7.051, 16.517], [4.614, 1.853, 18.926], [8.737, 2.4, 23.164], [3.489, 3.695, 23.538], [7.07, 8.621, 17.657], [1.74, 7.648, 23.168], [1.738, 0.927, 21.778], [10.487, 1.255, 23.591], [3.49, 6.502, 23.589], [3.417, 7.564, 19.662], [7.314, 6.576, 16.215], [3.526, 4.585, 19.791], [10.488, 10.314, 22.067], [3.488, 5.063, 22.062], [8.528, 8.803, 19.353], [1.661, 10.06, 17.899], [5.406, 3.501, 19.345], [3.214, 6.102, 18.18], [7.074, 4.815, 19.94], [5.238, 6.692, 18.392], [3.418, 10.076, 19.908], [5.239, 7.649, 23.164], [1.738, 2.4, 23.166], [10.487, 8.945, 23.542], [5.225, 8.573, 19.268], [5.546, 2.23, 15.169], [7.298, 2.272, 19.259], [8.738, 0.924, 21.776], [1.826, 8.773, 19.43], [5.236, 8.897, 21.579], [0.2, 0.882, 18.39], [3.249, 1.401, 16.534], [5.239, 6.175, 21.774], [10.48, 9.756, 19.883], [6.986, 8.946, 23.539], [10.289, 2.244, 19.784], [6.988, 3.697, 23.54], [5.591, 4.735, 14.761], [10.485, 3.696, 23.537], [10.488, 5.064, 22.064], [8.739, 7.649, 23.167], [8.739, 6.176, 21.776], [6.77, 10.222, 19.728], [8.843, 3.645, 19.579], [4.687, 3.306, 14.094], [0.838, 2.397, 14.467], [10.354, 5.18, 15.785], [4.068, 5.604, 14.977], [6.522, 8.939, 13.201], [3.201, 3.947, 14.848], [6.479, 3.662, 15.904], [3.383, 0.654, 18.36], [7.408, 7.567, 12.572], [9.391, 6.032, 11.669], [5.985, 4.214, 17.536], [4.938, 8.967, 12.436], [0.703, 0.277, 13.3], [8.658, 4.625, 17.873], [3.624, 6.412, 16.38], [9.649, 4.142, 13.514], [9.219, 7.264, 18.337], [9.43, 3.865, 16.516], [1.424, 7.225, 18.047]]}, "structure_after_r2SCAN": {"cell_angstrom": [10.5, 10.5, 29.0], "elements": "O O O O O O Si O Si Si Si O O O O O Si Si Si O O O O O O Si Si Si O O O Si O O O O Si O O O O Si O O O O Si Si O O Si Si O O Si O O O O O Si Si Si Si O O O Si O O O Si O O Hf O O Hf Hf Hf O O O Hf O O O O Hf O O O Hf O O Hf O O O O Hf O Hf O O Hf O O O O O O Hf Hf Hf O Hf Hf O O O Hf Hf O Hf O O O Hf O Hf O O O O O O O O Hf Hf O O Hf Al O O Al Al O Al Al O O O O Sr O O Sr O Al O", "tags": "0100011001001011101011011001110111101000011011110111000011000001101010102222111211211221221221212221112212222111221111111222111212112121212222111111111111111111111", "positions_angstrom": [[2.609, 7.785, 8.445], [6.97, 5.026, 11.805], [5.663, 5.964, 8.662], [4.306, 8.141, 6.496], [8.296, 1.01, 6.333], [5.797, 0.61, 10.716], [7.16, 0.87, 11.515], [8.242, 5.737, 7.656], [5.286, 4.387, 8.595], [0.422, 6.197, 11.221], [10.488, 8.053, 6.61], [6.395, 3.799, 7.586], [2.838, 0.327, 11.68], [2.153, 3.563, 5.876], [5.597, 3.658, 9.979], [0.438, 0.644, 10.908], [1.993, 7.23, 13.581], [8.825, 5.439, 6.17], [1.309, 8.368, 9.186], [3.838, 4.085, 7.933], [3.699, 1.146, 9.367], [3.443, 6.584, 13.638], [0.274, 1.742, 6.166], [7.262, 2.496, 11.847], [6.29, 8.956, 14.925], [6.728, 1.001, 6.663], [0.624, 3.317, 6.41], [6.986, 0.71, 18.388], [7.673, 6.918, 9.964], [8.402, 0.522, 10.554], [6.477, 1.127, 8.291], [5.191, 0.58, 9.22], [1.11, 6.175, 12.675], [8.896, 8.301, 15.647], [4.804, 3.306, 12.311], [6.797, 8.0, 7.68], [0.665, 3.466, 9.553], [1.538, 8.068, 6.092], [9.853, 0.628, 8.361], [2.889, 5.972, 6.421], [6.051, 10.086, 6.239], [3.534, 9.699, 12.662], [9.739, 2.764, 9.989], [4.785, 4.361, 5.516], [1.747, 9.914, 9.339], [1.806, 2.411, 9.945], [2.245, 0.795, 10.175], [9.742, 1.111, 9.911], [9.567, 6.902, 5.872], [0.805, 4.878, 10.358], [7.292, 8.109, 15.946], [7.757, 6.44, 11.498], [9.976, 4.324, 5.841], [4.895, 9.647, 8.561], [7.15, 6.618, 8.474], [6.222, 2.207, 5.679], [1.082, 7.532, 14.898], [2.197, 8.707, 12.866], [7.487, 4.775, 5.407], [0.604, 3.731, 7.965], [3.409, 4.463, 6.399], [5.507, 8.925, 7.242], [6.265, 3.812, 5.965], [6.123, 3.652, 11.495], [3.746, -0.075, 14.094], [0.049, 7.833, 8.262], [7.242, 10.46, 12.822], [2.859, 7.511, 6.861], [0.882, 7.598, 10.565], [9.984, 9.557, 6.261], [1.88, 4.21, 17.473], [9.77, 0.587, 6.754], [8.5, 3.535, 21.393], [1.507, 8.786, 21.4], [6.75, 10.2, 21.878], [3.25, 1.14, 23.407], [-0.204, 2.433, 16.897], [4.796, 0.246, 15.784], [1.374, 3.468, 19.31], [5.002, 2.287, 22.981], [7.96, 3.347, 15.244], [6.355, 0.851, 16.951], [3.255, 8.831, 23.358], [1.762, 2.784, 15.858], [1.786, 1.655, 18.707], [1.503, 6.064, 21.59], [6.753, 6.391, 23.402], [-0.2, 4.706, 19.759], [6.751, 4.95, 21.877], [1.502, 3.536, 21.396], [4.282, 9.694, 17.493], [5.005, 3.533, 21.394], [3.251, 10.199, 21.882], [6.814, 7.484, 19.712], [8.501, 8.784, 21.396], [6.955, 6.112, 18.04], [10.253, 6.39, 23.405], [5.0, 0.813, 21.593], [6.752, 1.141, 23.403], [8.516, 0.13, 18.138], [10.299, 6.955, 16.32], [4.363, 1.751, 18.756], [8.501, 2.288, 22.978], [3.253, 3.582, 23.352], [6.882, 8.535, 17.492], [1.504, 7.535, 22.982], [1.502, 0.814, 21.592], [10.251, 1.142, 23.405], [3.254, 6.389, 23.403], [3.182, 7.463, 19.505], [7.063, 6.496, 16.045], [3.289, 4.475, 19.627], [10.252, 10.201, 21.881], [3.252, 4.95, 21.876], [8.317, 8.688, 19.166], [1.428, 9.949, 17.7], [5.171, 3.378, 19.181], [2.989, 5.99, 18.034], [6.851, 4.714, 19.758], [5.012, 6.592, 18.242], [3.166, 9.976, 19.73], [5.003, 7.536, 22.978], [1.502, 2.287, 22.98], [10.251, 8.832, 23.356], [4.988, 8.464, 19.119], [5.343, 2.106, 15.025], [7.055, 2.16, 19.138], [8.502, 0.811, 21.59], [1.591, 8.664, 19.243], [5.0, 8.784, 21.394], [-0.028, 0.78, 18.201], [3.034, 1.3, 16.381], [5.003, 6.062, 21.588], [10.263, 9.658, 19.701], [6.749, 8.833, 23.353], [10.052, 2.144, 19.596], [6.752, 3.584, 23.354], [5.419, 4.601, 14.644], [10.249, 3.583, 23.352], [10.252, 4.951, 21.878], [8.502, 7.536, 22.981], [8.503, 6.063, 21.59], [6.536, 10.112, 19.569], [8.607, 3.541, 19.388], [4.497, 3.195, 13.962], [0.647, 2.276, 14.323], [10.162, 5.093, 15.604], [3.931, 5.499, 14.859], [6.419, 8.92, 13.096], [3.014, 3.861, 14.686], [6.292, 3.509, 15.766], [3.138, 0.547, 18.184], [7.364, 7.56, 12.546], [9.344, 5.992, 11.658], [5.758, 4.09, 17.378], [4.869, 8.934, 12.283], [0.593, 0.113, 13.235], [8.427, 4.519, 17.679], [3.42, 6.285, 16.246], [9.368, 3.859, 13.259], [9.022, 7.171, 18.144], [9.233, 3.782, 16.325], [1.206, 7.111, 17.877]]}, "run_times": ["melt and quench of 2 cells with the learned potential PET-MAD, 64 runs (163 atoms): 3,071 to 5,896 s each on 4 vCPUs (AMD EPYC, Intel Xeon).", "r²SCAN relaxation, 128 runs (163 atoms): 116 to 960 s each on 16 vCPUs (AMD EPYC, Intel Xeon).", "HSE06 single point, 4 runs (163 atoms): 497 to 855 s each on 16 vCPUs (AMD EPYC, Intel Xeon)."]}